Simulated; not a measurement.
{"material": "amorphous Si₅₈La₄₂ oxide", "family": "optical oxide films and glasses", "design": {"base": "La", "second": "Si", "second_percent": 58, "third": null, "third_percent": 0, "fourth": null, "fourth_percent": 0}, "nominal_atomic_percent": {"La": 15.05, "O": 64.16, "Si": 20.79}, "method": "One cell of this glass, which learned potentials quenched from the melt and DFT then relaxed. One cell's values scatter about the glass's. Springs kept the hot anions from pairing. So fast a quench leaves more disorder than a real glass has, and the composition may really crystallise or unmix. VASP then calculated the cells in r²SCAN+rVV10 at one k-point, without spin. A cell counts as relaxed if no force is over 0.15 eV/Å. A learned potential proposes how the ions follow a strain or a field, and directions in which it slides are pinned. That can leave one cell's modulus a fifth too high. The moduli are Voigt's averages, an upper bound. Neighbours are counted within 1.32 times the cation's usual distance to its three nearest anions, and their means are over the cations. The mean bond length averages each kind of bond's median. The formation energy is from the elements' crystals and molecules, whose runs had their own cutoff and k-meshes, with no correction. The electrons' responses are plain r²SCAN's. The spectrum is of independent electrons on a finer mesh, with the empty bands raised by HSE06's shift. Tauc's line is fitted where α is 30,000 to 200,000 per cm, and no gap is given where it ends well below the cells' lowest transitions. The index is at 633 nm, from ε∞ in a finite field, with that spectrum's dispersion.", "check_against_measurements": {"summary": "Against measurements on dense films and bulk glasses of oxides and oxynitrides, this method's mean error, and its root-mean-square error in a change, were: density 1% low and 5% (45 cases); Young's modulus 18% low and 21% (29 cases); index 1% high and 3% (34 cases); dielectric constant κ 3% low and 37% (76 cases); Tauc gap 13% low and 23% (31 cases, and 1 with no value). Over amorphous materials of all sorts, they were 1% high and 2% for 50 bond lengths, and 1% high and 13% for 53 coordination numbers. No formation energy or thermal conductivity was compared.", "properties": {"density": {"bar": "met", "least_change_taken_as_resolved": "12%"}, "Young's modulus": {"bar": "missed, with an error in a change of 21% (23% among films), against a bar of 11% and 64% for predicting no change", "least_change_taken_as_resolved": "26%"}, "refractive index": {"bar": "missed, with an error in a change of 4.1% among films, against a bar of 3.5% and 19% for predicting no change", "least_change_taken_as_resolved": "7%"}, "dielectric constant κ": {"bar": "missed, with an error in a change of 37% (45% among films), against a bar of 15% and 90% for predicting no change", "least_change_taken_as_resolved": "57%"}, "Tauc gap": {"bar": "missed, with an error in a change of 23%, against a bar of 9% and 39% for predicting no change", "least_change_taken_as_resolved": "26%"}, "mean bond length": {"bar": "missed, with an error in a change of 2.7% among films, against a bar of 2% and 22% for predicting no change", "least_change_taken_as_resolved": "4%"}, "mean coordination number": {"bar": "missed, with an error in a change of 13% (15% among films), against a bar of 10% and 69% for predicting no change", "least_change_taken_as_resolved": "17%"}}}, "atoms_in_the_cell": {"La": 16, "O": 66, "Si": 21}, "density_g_per_cm3": 4.255, "youngs_modulus_gpa": 62.226, "mean_coordination": 5.378, "mean_bond_length_angstrom": 2.148, "formation_energy_ev_per_atom": -3.356, "bulk_modulus_gpa": 36.834, "shear_modulus_gpa": 25.535, "failures": [], "structure_from_the_learned_potential": {"cubic_cell_side_angstrom": 11.524, "positions_angstrom": {"La": [[1.557, 1.774, 4.213], [8.436, 5.33, 6.592], [5.523, 7.163, 10.088], [3.364, 6.428, 3.241], [4.673, 8.195, 6.499], [6.707, 5.103, 1.38], [7.987, 10.219, 1.087], [5.78, 2.284, 4.037], [9.083, 1.048, 5.923], [8.322, 8.778, 4.621], [1.036, 9.902, 6.534], [10.396, 7.595, 10.322], [4.858, 11.521, 10.789], [0.395, 4.885, 1.337], [5.584, 3.458, 8.939], [9.107, 2.143, 10.103]], "O": [[0.912, 6.878, 11.497], [7.32, 11.02, 7.72], [3.724, 8.587, 4.221], [2.904, 4.89, 1.458], [1.007, 6.301, 3.255], [6.237, 4.122, 5.874], [6.175, 0.314, 1.239], [3.479, 10.478, 6.565], [10.156, 2.107, 7.944], [8.157, 8.056, 2.181], [9.696, 10.087, 6.372], [5.6, 0.648, 6.161], [7.196, 10.467, 10.319], [7.329, 2.047, 7.712], [9.562, 5.731, 9.015], [5.135, 7.069, 1.357], [1.69, 5.698, 8.567], [3.291, 1.588, 5.626], [4.249, 6.506, 8.282], [3.525, 2.045, 2.828], [0.493, 8.143, 5.166], [0.0, 0.366, 11.449], [10.155, 6.537, 1.009], [0.849, 3.131, 8.68], [5.137, 9.578, 2.27], [10.901, 1.033, 2.41], [6.563, 1.97, 10.772], [5.129, 0.948, 8.678], [10.071, 9.69, 11.488], [0.392, 3.11, 6.083], [3.791, 2.647, 0.24], [10.101, 7.286, 3.607], [6.102, 9.453, 4.772], [2.07, 4.292, 10.689], [6.837, 6.597, 5.308], [3.433, 3.615, 8.534], [1.112, 9.432, 11.043], [2.874, 7.68, 10.047], [4.277, 6.069, 5.385], [9.437, 10.475, 3.235], [7.815, 6.748, 10.787], [8.55, 1.06, 0.622], [0.25, 10.169, 1.935], [9.106, 7.598, 6.552], [7.643, 1.243, 4.423], [10.74, 2.872, 0.302], [11.123, 8.641, 8.155], [0.735, 0.762, 7.1], [0.274, 11.241, 4.416], [2.915, 8.316, 1.142], [8.48, 5.445, 2.668], [1.425, 2.172, 1.416], [4.779, 4.881, 10.946], [6.749, 2.828, 1.826], [6.059, 8.846, 8.473], [8.7, 9.024, 8.716], [3.119, 0.212, 0.769], [6.993, 5.443, 8.65], [8.09, 4.141, 10.662], [5.508, 4.918, 3.473], [4.995, 9.173, 11.274], [0.098, 3.652, 3.6], [2.42, 8.094, 7.449], [9.469, 3.524, 5.381], [11.036, 5.602, 5.357], [4.282, 11.242, 4.171]], "Si": [[0.196, 2.207, 7.504], [7.02, 1.628, 0.788], [5.727, 5.41, 5.033], [10.938, 11.023, 3.07], [10.966, 3.995, 5.031], [4.558, 8.559, 1.156], [3.442, 4.247, 0.082], [2.71, 6.964, 8.527], [9.213, 6.817, 2.282], [8.173, 5.5, 9.798], [11.517, 10.301, 0.337], [11.508, 6.878, 4.38], [6.313, 0.79, 7.616], [9.71, 8.836, 7.411], [4.064, 0.201, 5.761], [2.038, 4.157, 9.04], [3.03, 1.683, 1.346], [7.287, 9.827, 8.854], [11.454, 1.617, 0.988], [4.801, 9.731, 3.85], [1.963, 8.059, 11.354]]}}, "structure_relaxed_by_dft": {"cubic_cell_side_angstrom": 11.471, "positions_angstrom": {"La": [[1.781, 1.746, 4.635], [8.404, 5.305, 6.446], [5.453, 7.225, 10.002], [3.352, 6.463, 3.153], [4.693, 8.157, 6.403], [6.838, 5.272, 1.306], [7.901, 10.273, 1.349], [5.685, 2.391, 3.785], [8.865, 1.042, 5.738], [8.365, 8.706, 4.647], [1.093, 9.836, 6.553], [10.196, 7.522, 10.375], [4.736, 0.069, 10.81], [0.41, 4.751, 1.348], [5.485, 3.496, 8.794], [9.048, 2.068, 9.937]], "O": [[0.732, 6.792, 0.047], [7.471, 11.213, 8.491], [3.775, 8.619, 4.109], [2.918, 4.902, 1.436], [1.037, 6.21, 3.249], [6.266, 4.132, 5.654], [6.072, 0.5, 1.314], [3.512, 10.443, 6.415], [10.161, 1.828, 7.816], [8.156, 8.016, 2.158], [9.526, 10.095, 6.445], [5.962, 0.069, 6.361], [7.003, 9.827, 10.669], [7.254, 2.091, 7.618], [9.503, 5.679, 8.912], [5.138, 7.186, 1.111], [1.626, 5.611, 8.405], [3.908, 1.662, 5.667], [4.222, 6.44, 8.226], [3.352, 2.077, 2.871], [0.574, 8.085, 5.181], [11.422, 0.328, 11.378], [9.901, 6.227, 1.037], [0.728, 3.062, 8.782], [4.985, 9.662, 2.028], [10.827, 1.029, 2.385], [6.496, 1.907, 10.614], [5.014, 0.986, 8.619], [9.943, 9.606, 0.104], [0.45, 3.216, 6.198], [3.777, 2.641, 0.292], [10.186, 7.367, 3.533], [6.233, 9.377, 4.4], [2.09, 4.316, 10.623], [6.737, 6.68, 5.337], [3.314, 3.519, 8.422], [1.016, 9.326, 10.989], [2.71, 7.469, 10.007], [4.223, 6.045, 5.317], [9.481, 10.485, 3.409], [7.712, 6.644, 10.664], [8.467, 1.041, 0.536], [0.279, 10.121, 1.97], [9.094, 7.569, 6.589], [7.461, 1.239, 4.197], [10.574, 2.854, 0.278], [11.094, 8.669, 8.164], [1.061, 0.886, 6.982], [0.414, 11.252, 4.435], [2.762, 8.168, 1.173], [8.364, 5.532, 3.026], [1.34, 2.254, 1.255], [4.801, 4.871, 10.862], [6.775, 3.004, 1.643], [6.092, 8.891, 8.329], [8.688, 8.936, 8.813], [3.01, 0.232, 0.822], [6.927, 5.435, 8.451], [7.961, 4.053, 10.446], [5.477, 5.078, 3.326], [4.437, 9.206, 10.978], [0.272, 3.529, 3.671], [2.457, 8.066, 7.41], [9.494, 3.418, 5.346], [10.937, 5.573, 5.28], [4.506, 11.255, 4.13]], "Si": [[0.24, 2.166, 7.502], [6.97, 1.71, 0.697], [5.702, 5.463, 4.921], [10.98, 11.019, 3.114], [10.984, 3.946, 5.025], [4.359, 8.596, 0.979], [3.466, 4.248, 0.068], [2.662, 6.867, 8.447], [9.18, 6.761, 2.376], [8.079, 5.429, 9.62], [11.412, 10.221, 0.378], [0.046, 6.847, 4.363], [6.364, 0.743, 7.799], [9.657, 8.824, 7.461], [4.409, 0.135, 5.768], [1.96, 4.105, 8.99], [2.901, 1.718, 1.367], [7.276, 9.701, 9.091], [11.328, 1.605, 0.945], [4.852, 9.732, 3.656], [1.827, 7.928, 11.303]]}}, "run_times": ["melt and quench on the learned potential PET-MAD-S 1.6 (with VASP's single points, to correct its pressure), 6 runs (98 to 103 atoms): 3,628 to 8,494 s each on 4 vCPUs (AMD EPYC, Intel Xeon).", "r²SCAN+rVV10 relaxation in VASP, 6 runs (98 to 103 atoms): 491 to 2,047 s each on 16 vCPUs (AMD EPYC, Intel Xeon).", "r²SCAN response to a field in VASP, 4 runs (98 to 103 atoms): 1,846 to 2,740 s each on 16 vCPUs (AMD EPYC).", "r²SCAN response to a field in VASP (again, by damped steps, as the Born charges had missed their sum rule), 2 runs (103 atoms): 3,635 to 4,974 s each on 16 vCPUs (AMD EPYC).", "r²SCAN+rVV10 force constants in VASP, 4 runs (98 to 103 atoms): 708 to 1,184 s each on 16 vCPUs (AMD EPYC).", "r²SCAN+rVV10 elastic constants in VASP, 6 runs (98 to 103 atoms): 989 to 3,059 s each on 16 vCPUs (AMD EPYC, Intel Xeon).", "HSE06 levels in VASP, 4 runs (98 to 103 atoms): 315 to 421 s each on 16 vCPUs (AMD EPYC).", "r²SCAN optical spectrum in VASP, 4 runs (98 to 103 atoms): 647 to 1,356 s each on 16 vCPUs (AMD EPYC)."]}